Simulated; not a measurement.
{"formula": "Hf3ZrIr12", "space_group": "P4/mmm", "property": "electric field gradients and quadrupole couplings", "method": {"name": "r²SCAN", "program": "dft", "known_error": "These runs use's own PAW data, which differ from the ground state's."}, "notes": ["The gradients are for atoms at rest. Vzz is the tensor's principal value of largest size. A coupling is the size of eQVzz/h, for the isotope's tabulated quadrupole moment Q (Stone, IAEA, INDC(NDS)-0833, 2021). A site's number counts its element's sites in the structure's order.", "Spin–orbit coupling is left out, which can move the gradients at and beside Hf and Ir. In our tests it moved some heavy elements' by next to nothing, and Bi's in Bi₂Se₃ by over half."], "caution": "Some of these results are doubtful; see the notes after them.", "structure": {"cell": {"a": 3.946, "c": 15.78}, "sites": [["Hf", "1a", 0, 0, 0], ["Hf", "2g", 0, 0, 0.2495], ["Zr", "1b", 0, 0, 0.5], ["Ir", "1c", 0.5, 0.5, 0], ["Ir", "1d", 0.5, 0.5, 0.5], ["Ir", "2h", 0.5, 0.5, 0.2497], ["Ir", "4i", 0, 0.5, 0.1248], ["Ir", "4i", 0, 0.5, 0.3742]], "relaxed_in": "r²SCAN", "starting_structure": "a guess, made by putting other elements into another crystal's structure, and relaxing or resizing it with learned potentials"}, "values": {"sites": {"Hf1": {"Vzz_1e21_V_per_m2": null}, "Hf2": {"Vzz_1e21_V_per_m2": null}, "Zr": {"Vzz_1e21_V_per_m2": null}, "Ir1": {"Vzz_1e21_V_per_m2": -3.35, "asymmetry": 0.0, "Vzz_axis": "along c", "isotope": "191Ir", "quadrupole_coupling_size_MHz": 66.1, "highest_NQR_line_MHz": 33.1}, "Ir2": {"Vzz_1e21_V_per_m2": -5.4, "asymmetry": 0.0, "Vzz_axis": "along c", "isotope": "191Ir", "quadrupole_coupling_size_MHz": 107, "highest_NQR_line_MHz": 53.3}, "Ir3": {"Vzz_1e21_V_per_m2": -2.63, "asymmetry": 0.0, "Vzz_axis": "along c", "isotope": "191Ir", "quadrupole_coupling_size_MHz": 51.9, "highest_NQR_line_MHz": 25.9}, "Ir4": {"Vzz_1e21_V_per_m2": -3.37, "asymmetry": 0.05, "Vzz_axis": "at right angles to c", "isotope": "191Ir", "quadrupole_coupling_size_MHz": 66.4, "highest_NQR_line_MHz": 33.2}, "Ir5": {"Vzz_1e21_V_per_m2": -3.86, "asymmetry": 0.08, "Vzz_axis": "at right angles to c", "isotope": "191Ir", "quadrupole_coupling_size_MHz": 76.1, "highest_NQR_line_MHz": 38.1}}}, "ground_state": {"method": "r²SCAN", "program": "dft", "energy_above_hull_meV_per_atom": 0, "magnetic_order": "none"}, "notes_on_the_results": {"notes": ["In 10²¹ V/m², Vzz comes out as +0.04 (asymmetry 0.00) at Hf1, −0.05 (asymmetry 0.00) at Hf2 and +0.11 (asymmetry 0.00) at Zr. That isn't given as a value, since it changes much with the k-points.", "At Ir1, a coarser mesh of k-points changes the gradient by 14%.", "At Ir3, a coarser mesh of k-points changes the gradient by 9%.", "At Ir4, a coarser mesh of k-points changes the gradient by 15%.", "At Ir5, a coarser mesh of k-points changes the gradient by 14%.", "By Löwdin's projections in the DFT code, Ir2's d orbitals hold 7.93 electrons, and dxy + dx²−y² − (dxz + dyz)/2 − dz² is +0.09, with z along the axis of Vzz; Ir4's d orbitals hold 7.91 electrons, and dxy + dx²−y² − (dxz + dyz)/2 − dz² is +0.09, with z along the axis of Vzz; Ir5's d orbitals hold 7.92 electrons, and dxy + dx²−y² − (dxz + dyz)/2 − dz² is +0.09, with z along the axis of Vzz. These counts move charge from anions to cations, so they compare only between sites with like neighbours, and to about 0.03 electron. A positive imbalance makes Vzz more positive, but uneven p orbitals, which aren't counted, often outweigh it.", "The gradient at Ir1, Ir2, Ir3, Ir4 and Ir5 is less sure than the known error says."]}, "run_times": {"this_property": ["r²SCAN single point with electric field gradients (16 atoms, 768 k-points): 76 s on 4 vCPUs (Intel Xeon).", "r²SCAN single point with electric field gradients on a coarser k-mesh as a check (16 atoms, 392 k-points): 72 s on 4 vCPUs (Intel Xeon).", "r²SCAN single point (16 atoms, 864 k-points): 19 s on 16 vCPUs (AMD EPYC).", "Together these used 15 vCPU-minutes."]}}